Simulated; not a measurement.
{"formula": "MgFe2B6", "space_group": "Immm", "property": "altermagnetism and spin splitting", "method": {"name": "r²SCAN", "program": "dft", "known_error": "Its classing of a given order agreed with a second analysis for all 137 antiferromagnets in our tests, so it is as sure as the calculated order and structure."}, "notes": ["The remaining notes are on the crystal's structure and ground state.", "r²SCAN puts the magnetic metals Cr, Fe and Co too low in energy beside many of their compounds, so one that has been made can seem unstable, most of all where that element is among its competing phases.", "r²SCAN can give a metal moments that are too large, or that the real one lacks, and can choose the wrong order."], "structure": {"cell": {"a": 2.96, "b": 6.126, "c": 8.378}, "sites": [["Mg", "2a", 0, 0, 0], ["Fe", "4j", 0.5, 0, 0.348], ["B", "4h", 0, 0.1522, 0.5], ["B", "8l", 0, 0.2441, 0.3077]], "relaxed_in": "r²SCAN", "starting_structure": "a calculated one from the Alexandria database"}, "values": {"is_altermagnet": false, "largest_spin_moment_within_a_sphere_μB": 1.25}, "ground_state": {"method": "r²SCAN", "program": "dft", "energy_above_hull_meV_per_atom": 63, "magnetic_order": "antiferromagnetic"}, "notes_on_the_results": {"notes": ["In the calculated order, spins are parallel out to 2.96 Å, and opposed in all of the Fe–Fe pairs at 3.78 Å and in none at 3.91 Å. The real crystal's pattern can be another.", "It isn't an altermagnet, since a translation takes one spin's atoms to the other's, which makes the two spins' bands the same at every k-point. None of the orders that were searched is one."]}}